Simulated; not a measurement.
{"property": "adsorption energy", "adsorbate": "AlMeCl2", "adsorbate_name": "dichloro(methyl)aluminium", "adsorbate_formula": "CH3AlCl2", "surface": "bare anatase TiO₂(101)", "series": ["Adsorption of the methylaluminium chlorides on bare anatase TiO₂(101), changing the number of Cl", "Adsorption of compounds of Al on bare anatase TiO₂(101), changing the ligands", "Adsorption of AlMeCl2 on bare oxides, changing the oxide"], "definition": "The energy of the slab with one adsorbate, less those of the relaxed clean slab and the free adsorbate, so that a negative one means binding. It has no zero-point, thermal or spin–orbit term.", "method": "Plane-wave PAW DFT, with a dipole correction and Gaussian smearing of 0.01 eV, extrapolated to none. r²SCAN+rVV10 relaxed the slabs at a cutoff of 570 eV with the Γ point. rev-vdW-DF2, RPBE-D3, HSE06-D3 and ωB97M-V are self-consistent single points on those structures, at 510 eV (570 for ωB97M-V). D3 is the dftd3 library's, with zero damping for RPBE and Becke–Johnson damping for HSE06. The free adsorbate is in a box, at Γ. The DFT code's cutoffs are the middle of a smooth edge, and its single points have its search for lower electronic states. The slab's runs have no spin, and that with the adsorbate was tested for a magnetic state.", "slab": "The slab was cut from the bulk crystal, with 4 corrugated layers, of which the lowest is held. Its back is bare and relaxed. Its cell has 96 O and 48 Ti, and one adsorbate on one side, which is 0.86 per nm².", "search": "The learned potential PET-MAD with D3 and another learned potential proposed poses from 240 starts and 48 further moves. DFT took a few steps in 10 trials, and went on to relax 3. The search was for the whole molecule, and didn't look for its reactions, whose products may lie much lower. Starts were put in contact, so a barrier may lie between the gas and a structure here.", "known_errors": "Against 25 measured energies of small molecules on bare MgO, TiO₂ and ZnO, r²SCAN+rVV10 passed our check. It missed them by 0.12 eV on average (20% of their mean), always binding too strongly, and changes between like cases by 0.08 eV (23%). The other methods' errors in the energies were 9% in rev-vdW-DF2, 17% in RPBE-D3, 24% in HSE06-D3 and 19% in ωB97M-V. None of those adsorbates had Al or Cl, so this case counts as unchecked. In 76 adsorptions of molecules on silicon and, less often, its oxide and nitride, mostly weak ones, the mean differences from our values corrected to CCSD(T) were 8% (0.05 eV) for r²SCAN+rVV10, 10% for rev-vdW-DF2, 12% for ωB97M-V, 15% for RPBE-D3 and 17% for HSE06-D3. In 70 random cases, two searches that were at least as thorough as this one differed by over 0.05 eV in five (by up to 1.2 eV, or about 50%), and in a sixth only one of them found a minimum with the molecule whole. So a lower structure is missed in a few per cent or more. In 25 cases, 1.3 to 2 times the area moved the energy by 0.02 eV on average (1%), and 0.19 at most. In 27 cases on nine crystalline faces, a slab half as thick again moved it by 0.01 eV on average (1%) and 0.08 at most, but on rutile TiO₂(110) the thickness moved it by up to 0.3 eV (12%).", "notes": ["The energies count from a single molecule, but its vapour can be largely dimers or larger clusters, from which it would bind less strongly."], "adsorption_energy_eV": {"r²SCAN+rVV10": -2.59, "rev-vdW-DF2": -2.24, "RPBE-D3": -2.12, "HSE06-D3": -2.7, "ωB97M-V": -2.58}, "agreement": "The 5 functionals agree on the sign. They span 0.58 eV, or 22% of r²SCAN+rVV10's value.", "log10_of_the_desorption_rate_per_s": {"about": "Only an estimate, which takes the binding energy for the barrier. Its prefactor of 1e16 per second is assumed, and could be off by two or three powers of ten. Each 0.1 eV of error in the energy is about another, and r²SCAN+rVV10 mostly binds too strongly, so the true rate is probably higher, and may lie outside the range. A reaction may come first.", "150 °C": {"r²SCAN+rVV10": -15, "range_over_the_functionals": [-16, -9]}, "300 °C": {"r²SCAN+rVV10": -7, "range_over_the_functionals": [-8, -3]}}, "in_r²SCAN+rVV10": {"geometry": {"about": "A bond here is a distance within 0.4 Å of the sum of two covalent radii, or 0.3 Å with H.", "binding": "Its Al is bonded to 1 O of the surface; 2 of its Cl are each bonded to 1 Ti of the surface.", "bonds_to_the_surface": {"adsorbate Al (which had bonds to 1 C and 2 Cl) to surface O (which had bonds to 2 Ti)": {"ang": [1.79], "bond_index_ICOBI": [0.57]}, "adsorbate Cl (which had bonds to 1 Al) to surface Ti (which had bonds to 5 O)": {"ang": [2.65, 2.65], "bond_index_ICOBI": [0.28, 0.28]}}, "height_of_its_lowest_Al_over_the_outermost_O_ang": 1.6, "its_most_changed_bonds_free_and_adsorbed_ang": {"Al–Cl": [[2.087, 2.219], [2.087, 2.219]], "Al–C": [[1.923, 1.93]], "C–H": [[1.09, 1.094], [1.092, 1.094], [1.093, 1.092]]}, "angles_free_and_adsorbed_deg": {"at its bonded Al": [[116.7, 121.2, 122.1], [102.9, 113.4, 113.6]]}, "largest_move_in_the_slab_but_for_H_ang": {"Ti": 0.26}, "shortest_distance_to_its_periodic_images_ang": 7.16}, "parts_of_the_energy_eV": {"straining_the_slab": 0.94, "straining_the_adsorbate": 0.92, "joining_the_two_in_those_shapes": -4.45}, "rVV10's_term_within_the_whole_eV": -0.4, "bader_charges_e": {"net_on_the_adsorbate's_atoms": 0.14, "at_its_closest_bonds_before_and_after": {"adsorbate Al (which had bonds to 1 C and 2 Cl)": [2.39, 2.46], "surface O (which had bonds to 2 Ti)": [-1.04, -1.39], "adsorbate Cl (which had bonds to 1 Al)": [-0.83, -0.79], "surface Ti (which had bonds to 5 O)": [2.29, 2.32]}}, "dipole_of_the_free_adsorbate_debye": 2.0, "shift_of_the_vacuum_level_on_adsorption_eV": 0.31, "structure": {"about": "In Å, from the slab's nearest atom, with z along the outward normal.", "cell_ang": [[11.325, 0.0, 0.0], [0.0, 10.247, 0.0], [0.0, 0.0, 34.0]], "adsorbate": ["Al 0.00 0.81 1.60", "C -0.01 -0.44 3.07", "H -0.01 0.06 4.04", "H 0.88 -1.09 3.05", "H -0.89 -1.09 3.04", "Cl -1.74 2.20 1.62", "Cl 1.73 2.19 1.62"], "nearest_atoms_of_the_slab": ["O 0.00 0.00 0.00", "Ti -1.91 3.39 -0.74", "Ti 1.91 3.39 -0.74", "O 0.00 2.92 -0.81", "O -3.79 2.90 -0.67", "O 3.79 2.90 -0.67", "O -1.89 1.47 -1.52", "O 1.89 1.47 -1.52", "Ti 0.00 1.17 -1.63", "O -1.87 5.04 0.04", "O 1.87 5.04 0.04", "O -3.77 -0.09 -0.04", "O 3.77 -0.09 -0.04", "Ti 0.00 -1.71 -0.91", "Ti -3.77 1.07 -1.46", "Ti 3.77 1.07 -1.46"]}}, "orbital_levels_from_the_vacuum_eV": {"about": "A thin slab's edges differ from a thick crystal's, and may be those of either face. An empty level within 1.2 eV of the vacuum is left out.", "r²SCAN+rVV10": {"clean_slab_over_the_whole_zone": {"highest_filled": -7.73, "lowest_empty": -4.96}, "free_adsorbate": {"highest_filled": -7.84, "lowest_empty": -1.33}, "clean_slab_on_the_mesh": {"highest_filled": -7.85, "lowest_empty": -4.96}, "with_the_adsorbate_on_the_mesh": {"highest_filled": -7.59, "lowest_empty": -5.26, "shares_of_those_on_the_adsorbate": [0.92, 0.0]}}, "HSE06": {"clean_slab_over_the_whole_zone": {"highest_filled": -8.46, "lowest_empty": -4.55}, "free_adsorbate": {"highest_filled": -8.48, "lowest_empty": -1.29}, "clean_slab_on_the_mesh": {"highest_filled": -8.58, "lowest_empty": -4.55}, "with_the_adsorbate_on_the_mesh": {"highest_filled": -8.22, "lowest_empty": -4.86, "shares_of_those_on_the_adsorbate": [0.92, 0.0]}}}, "runs_below": "They are those on the slab with its adsorbate, and any that ran out of memory. The references' had like inputs, and are left out with their warnings. The first steps were stopped after six on purpose, which the DFT code can call a failure.", "run_times": ["relaxations with a learned potential, and not DFT (151 atoms): 41 s on one shared H100.", "search for poses with the learned potential PET-MAD-S 1.6.0 and D3 (151 atoms): 1,345 s on 16 vCPUs (AMD EPYC).", "r²SCAN+rVV10 first steps from several poses in the DFT code, 3 runs (151 atoms): 585 to 694 s each on 8 vCPUs (AMD EPYC, Intel Xeon).", "r²SCAN+rVV10 relaxation, 2 runs (151 atoms): 230 to 253 s each on 8 vCPUs (Intel Xeon).", "run in the DFT code that needed more memory, 2 runs: 410 to 1,316 s each on 8 vCPUs (Intel Xeon).", "r²SCAN+rVV10 single point (151 atoms): 201 s on 16 vCPUs (AMD EPYC).", "rev-vdW-DF2 and RPBE single points (151 atoms): 144 s on 8 vCPUs (Intel Xeon).", "HSE06 single point (151 atoms): 1,880 s on 8 vCPUs (Intel Xeon).", "ωB97M-V single point (151 atoms): 2,088 s on 16 vCPUs (Intel Xeon)."]}